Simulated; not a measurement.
{"material": "amorphous La₀.₆Ca₀.₄O₁.₃ on Ge", "family": "amorphous insulators on silicon, germanium and other cubic channels", "design": {"channel": "Ge", "host": "La", "guest": "Ca", "share": 0.4, "nitrogen": 0}, "what": "one cell of amorphous La₀.₆Ca₀.₄O₁.₃", "formula": "Ca17La26O56", "method": "Quenched from the melt with the learned potential PET-MAD, which also gave the vibrations, and relaxed with its cell in r²SCAN (our DFT code). The gap with vibrations is from one snapshot, so its difference from the gap at rest is noisy. A gap is at Γ. It passes over one filled level for every 20 anions, and up to as many empty ones that are spread over fewer than ten atoms. The optical permittivity is from r²SCAN in VASP.", "check_against_measurements": {"summary": "This method failed its check, against internal photoemission from one group on 12 channels and photoemission from seven groups on silicon. Between channels, a change in the insulator's conduction edge over the channel's valence edge was 0.68 eV off (root mean square), where 0.5 was allowed and predicting no change gives 0.70. A change of insulator was 0.69 eV off for electrons, against 0.64, and 0.87 for holes, against 0.92. Without silica, both were about twice as far off as predicting no change. Against internal photoemission, the conduction edges of insulators other than silica lay 0.5 eV too low on silicon, on average, and 0.5 eV too high on germanium. Barriers for holes were 0.7 eV too high on average, and Al₂O₃'s and HfO₂'s on silicon 0.9 to 2.3 eV too high. Nine of the alloy channels weren't compared, SiGe among them. The channel's gap, which the barrier for electrons subtracts, is unchecked, as are the density, the permittivity and the bonds.", "properties": {}}, "caveats": ["By our own rule, a cell is partly crystallised if its cations' strongest Bragg peak is over half a perfect crystal's. Glassy ones have 0.15 to 0.4 of it, and some lie between.", "The hybrid's gaps of these glasses can miss those of real films by about 2 eV either way. Silica's is 9.9 eV against a measured 8.9 (Afanas'ev and Stesmans, 2000)."], "quench_ps": 13.8, "partly_crystallised": false, "density_g_cm3": 4.707, "optical_permittivity_zz": 3.747, "gap_ev": {"r2scan": 3.388, "hse06": 4.342, "dielectric_dependent_pbe0": 5.215, "dielectric_dependent_pbe0_with_vibrations": 5.051}, "cations": {"Ca": {"anions_around": 4.824, "median_bond_angstrom": 2.321}, "La": {"anions_around": 5.846, "median_bond_angstrom": 2.423}}, "largest_force_left_ev_angstrom": 0.019, "structure_from_learned_potential": {"lattice_angstrom": [[12.241, 0.0, 0.0], [0.0, 12.241, 0.0], [0.0, 0.0, 12.241]], "sites_fractional": [["O", 0.1216, 0.2031, 0.2491], ["Ca", 0.4328, 0.054, 0.8831], ["Ca", 0.2981, 0.8606, 0.3987], ["O", 0.8746, 0.5868, 0.0912], ["O", 0.3139, 0.6585, 0.9518], ["La", 0.7471, 0.1435, 0.0717], ["O", 0.7473, 0.6494, 0.7722], ["Ca", 0.9073, 0.1238, 0.7841], ["La", 0.9668, 0.522, 0.2512], ["O", 0.7363, 0.4426, 0.9127], ["La", 0.0715, 0.3648, 0.4727], ["O", 0.2815, 0.1689, 0.036], ["O", 0.9728, 0.5103, 0.8633], ["O", 0.0753, 0.842, 0.6785], ["O", 0.4467, 0.7121, 0.6711], ["La", 0.2689, 0.8016, 0.0853], ["O", 0.8147, 0.2255, 0.9133], ["O", 0.8284, 0.9593, 0.8418], ["La", 0.9264, 0.9224, 0.0115], ["O", 0.3922, 0.5379, 0.4058], ["O", 0.9539, 0.6838, 0.3584], ["Ca", 0.6193, 0.1241, 0.3733], ["O", 0.0849, 0.0667, 0.7961], ["O", 0.3706, 0.4064, 0.0352], ["La", 0.4673, 0.5686, 0.0757], ["O", 0.7244, 0.1751, 0.7069], ["O", 0.7052, 0.7869, 0.383], ["O", 0.2113, 0.7081, 0.4442], ["La", 0.5437, 0.6454, 0.3243], ["La", 0.5696, 0.8183, 0.5471], ["Ca", 0.1423, 0.8946, 0.8491], ["La", 0.7111, 0.3784, 0.2717], ["O", 0.7572, 0.556, 0.318], ["O", 0.8922, 0.0666, 0.5991], ["O", 0.9403, 0.0908, 0.1032], ["O", 0.4533, 0.7781, 0.4191], ["O", 0.5956, 0.0133, 0.525], ["Ca", 0.2455, 0.6048, 0.2975], ["O", 0.6091, 0.6209, 0.5209], ["O", 0.222, 0.9456, 0.2512], ["O", 0.7016, 0.4021, 0.6692], ["La", 0.3255, 0.604, 0.5625], ["Ca", 0.1471, 0.0682, 0.1213], ["O", 0.0572, 0.4389, 0.0914], ["La", 0.8294, 0.9506, 0.4497], ["La", 0.6545, 0.2925, 0.8271], ["Ca", 0.3296, 0.4808, 0.8693], ["O", 0.0155, 0.9092, 0.4432], ["La", 0.9064, 0.3823, 0.9878], ["La", 0.8996, 0.7751, 0.7418], ["O", 0.3846, 0.2219, 0.503], ["Ca", 0.3108, 0.3156, 0.6566], ["O", 0.9878, 0.7715, 0.9069], ["O", 0.1968, 0.4626, 0.5829], ["La", 0.4552, 0.2473, 0.1007], ["La", 0.2547, 0.1336, 0.3788], ["O", 0.6385, 0.2987, 0.4294], ["O", 0.3597, 0.1595, 0.7573], ["O", 0.2783, 0.996, 0.5174], ["O", 0.2068, 0.3609, 0.8117], ["La", 0.4422, 0.772, 0.8431], ["Ca", 0.4222, 0.0704, 0.6081], ["O", 0.4142, 0.4643, 0.699], ["La", 0.0453, 0.8324, 0.2655], ["O", 0.8003, 0.1181, 0.3706], ["Ca", 0.0405, 0.6211, 0.002], ["O", 0.3567, 0.264, 0.2676], ["La", 0.7294, 0.6206, 0.9601], ["Ca", 0.9365, 0.1969, 0.2637], ["La", 0.7952, 0.6431, 0.4811], ["Ca", 0.0822, 0.4551, 0.728], ["Ca", 0.0544, 0.7374, 0.5228], ["Ca", 0.7785, 0.7168, 0.2194], ["O", 0.77, 0.841, 0.6027], ["O", 0.5392, 0.6065, 0.8935], ["O", 0.6145, 0.1956, 0.2002], ["La", 0.0881, 0.0205, 0.5968], ["Ca", 0.2127, 0.1889, 0.8625], ["O", 0.3239, 0.901, 0.918], ["O", 0.5194, 0.9417, 0.7606], ["La", 0.2031, 0.3465, 0.1571], ["O", 0.8255, 0.2988, 0.1435], ["O", 0.5727, 0.1668, 0.96], ["O", 0.1283, 0.6872, 0.1683], ["O", 0.1306, 0.1932, 0.5048], ["Ca", 0.8492, 0.4953, 0.7268], ["La", 0.4552, 0.3613, 0.3971], ["O", 0.6274, 0.6694, 0.1217], ["O", 0.1122, 0.9086, 0.04], ["O", 0.8827, 0.8583, 0.1804], ["La", 0.5826, 0.5529, 0.6989], ["O", 0.9055, 0.3596, 0.3704], ["O", 0.9379, 0.6248, 0.6168], ["La", 0.6946, 0.9928, 0.7085], ["La", 0.7975, 0.2626, 0.549], ["O", 0.9485, 0.3556, 0.6334], ["O", 0.5351, 0.449, 0.2306], ["O", 0.3813, 0.6843, 0.1977], ["O", 0.1428, 0.4524, 0.3092]]}, "structure_after_r2scan": {"lattice_angstrom": [[12.316, -0.359, 0.158], [-0.359, 12.29, 0.099], [0.158, 0.099, 12.107]], "sites_fractional": [["O", 0.1178, 0.1988, 0.2714], ["Ca", 0.4432, 0.0571, 0.8757], ["Ca", 0.2909, 0.8603, 0.4091], ["O", 0.86, 0.5428, 0.1187], ["O", 0.2339, 0.708, 0.9206], ["La", 0.7377, 0.1304, 0.0468], ["O", 0.7409, 0.6577, 0.78], ["Ca", 0.9133, 0.1264, 0.7868], ["La", 0.0002, 0.5288, 0.2504], ["O", 0.7433, 0.4538, 0.906], ["La", 0.0808, 0.3512, 0.4654], ["O", 0.2728, 0.1751, 0.0474], ["O", 0.985, 0.5149, 0.8585], ["O", 0.081, 0.8313, 0.6921], ["O", 0.416, 0.7171, 0.6738], ["La", 0.2733, 0.8173, 0.0968], ["O", 0.8252, 0.24, 0.9002], ["O", 0.7973, 0.9962, 0.8823], ["La", 0.9263, 0.9299, 0.0159], ["O", 0.4098, 0.5396, 0.3796], ["O", 0.9388, 0.6797, 0.3579], ["Ca", 0.6345, 0.118, 0.3643], ["O", 0.0803, 0.0482, 0.8127], ["O", 0.3642, 0.4091, 0.0368], ["La", 0.488, 0.5533, 0.0791], ["O", 0.7444, 0.1865, 0.6878], ["O", 0.7073, 0.7942, 0.384], ["O", 0.2152, 0.6941, 0.4447], ["La", 0.5454, 0.6789, 0.3183], ["La", 0.5512, 0.8309, 0.5593], ["Ca", 0.155, 0.878, 0.8613], ["La", 0.7291, 0.4049, 0.2434], ["O", 0.7039, 0.5643, 0.3375], ["O", 0.8998, 0.0058, 0.6393], ["O", 0.9577, 0.0944, 0.0998], ["O", 0.4523, 0.8027, 0.408], ["O", 0.6, 0.022, 0.5292], ["Ca", 0.2618, 0.6044, 0.2908], ["O", 0.5785, 0.6378, 0.5363], ["O", 0.226, 0.9398, 0.2536], ["O", 0.7056, 0.4286, 0.6501], ["La", 0.338, 0.5893, 0.5526], ["Ca", 0.1433, 0.066, 0.1332], ["O", 0.0714, 0.4458, 0.0846], ["La", 0.8351, 0.945, 0.4586], ["La", 0.6734, 0.302, 0.8155], ["Ca", 0.3308, 0.4647, 0.8638], ["O", 0.0237, 0.9008, 0.4537], ["La", 0.9112, 0.3875, 0.9924], ["La", 0.8893, 0.7987, 0.7368], ["O", 0.3967, 0.226, 0.4981], ["Ca", 0.3025, 0.3005, 0.6479], ["O", 0.9273, 0.7528, 0.9262], ["O", 0.1978, 0.4529, 0.5791], ["La", 0.4631, 0.2398, 0.1031], ["La", 0.259, 0.1358, 0.3861], ["O", 0.6502, 0.3002, 0.3975], ["O", 0.3562, 0.152, 0.7549], ["O", 0.2827, 0.9955, 0.5234], ["O", 0.2028, 0.3415, 0.812], ["La", 0.4111, 0.7703, 0.8454], ["Ca", 0.429, 0.0755, 0.6043], ["O", 0.4139, 0.4557, 0.6899], ["La", 0.0446, 0.8298, 0.2702], ["O", 0.8153, 0.1162, 0.3912], ["Ca", 0.0688, 0.6296, 0.9832], ["O", 0.3587, 0.2643, 0.2671], ["La", 0.7662, 0.6327, 0.9672], ["Ca", 0.9301, 0.1965, 0.2564], ["La", 0.7699, 0.649, 0.4939], ["Ca", 0.0855, 0.4359, 0.7291], ["Ca", 0.0594, 0.7288, 0.5304], ["Ca", 0.7905, 0.7079, 0.2317], ["O", 0.7416, 0.8386, 0.6113], ["O", 0.4841, 0.597, 0.891], ["O", 0.5979, 0.1359, 0.1817], ["La", 0.0978, 0.0085, 0.6133], ["Ca", 0.2129, 0.173, 0.8704], ["O", 0.3331, 0.9182, 0.9358], ["O", 0.5134, 0.9398, 0.7528], ["La", 0.2085, 0.3392, 0.151], ["O", 0.8167, 0.2788, 0.1359], ["O", 0.5782, 0.1786, 0.9417], ["O", 0.1293, 0.6836, 0.1795], ["O", 0.152, 0.1953, 0.534], ["Ca", 0.8542, 0.5133, 0.7294], ["La", 0.4739, 0.3628, 0.3838], ["O", 0.6461, 0.6688, 0.1165], ["O", 0.1079, 0.8988, 0.0484], ["O", 0.8867, 0.8603, 0.1894], ["La", 0.5761, 0.5602, 0.7123], ["O", 0.9107, 0.3696, 0.3592], ["O", 0.9158, 0.6537, 0.6186], ["La", 0.6957, 0.004, 0.7121], ["La", 0.7917, 0.2968, 0.5297], ["O", 0.9502, 0.3706, 0.6193], ["O", 0.5498, 0.4005, 0.186], ["O", 0.3909, 0.684, 0.1703], ["O", 0.1599, 0.4486, 0.3072]]}, "run_times": ["r²SCAN and HSE06 on the channel's crystal in our DFT code (8 atoms): 44 s on 16 vCPUs (Intel Xeon).", "melt, quench and vibrations of the glass with PET-MAD, 6 runs (99 atoms): 762 to 4,415 s each on 4 vCPUs (AMD EPYC, Intel Xeon).", "r²SCAN relaxation of the glass in our DFT code, 6 runs (99 atoms): 246 to 858 s each on 16 vCPUs (AMD EPYC, Intel Xeon).", "levels of the glass in our DFT code, once with HSE06 and twice with dielectric-dependent PBE0, 6 runs (99 atoms): 327 to 1,084 s each on 16 vCPUs (AMD EPYC, Intel Xeon).", "melt and quench of the insulator on the channel with PET-MAD, 10 runs (219 atoms): 725 to 1,985 s each on 16 vCPUs (AMD EPYC, Intel Xeon).", "r²SCAN relaxation of the stack in our DFT code, 10 runs (219 atoms): 311 to 862 s each on 16 vCPUs (AMD EPYC, Intel Xeon)."]}